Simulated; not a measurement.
{"formula": "RbGdF4", "space_group": "P4/mmm", "property": "refractive index and optical absorption", "method": {"name": "r²SCAN by independent particles, moved to HSE06's gap, without excitons, local fields, phonons or spin–orbit coupling", "program": "dft", "known_error": "We have no test on magnets, and in our tests on 54 other crystals with direct gaps over 1.2 eV, it missed the refractive index measured below the gap by 3% on average."}, "notes": ["In a magnet one shift for all transitions is crude, and those within an ion's own shell, which colour many such crystals, are missing. r²SCAN misplaces the f levels of Gd, so the transitions from or to them are unreliable.", "The onsets rest on HSE06's gap, which is too narrow in such halides, and leave out excitons, which lower a real edge and so take back part of that error. In our tests on five, that gap lay from 1.5 eV under the measured edge of absorption to 0.3 above it.", "The remaining notes are on the crystal's structure and ground state.", "The gap of a halide in r²SCAN is typically 25 to 35% too narrow, by our tests.", "r²SCAN can choose the wrong magnetic order, or give one to a crystal that really has none."], "caution": "The crystal's structure or ground state is in some doubt; see the notes after the results.", "values": {"refractive_index_at_long_wavelengths": 1.48, "electronic_permittivity": 2.2, "refractive_index_at_589_nm": 1.49, "birefringence_at_long_wavelengths": 0.007, "birefringence_at_589_nm": 0.007, "abbe_number": 110, "onset_of_direct_absorption_at_1_per_μm_eV": 8.82, "onset_above_band_gap_eV": 0.64, "onset_of_direct_absorption_at_10_per_μm_eV": 9.2, "direct_absorption_at_589_nm_per_μm": 0, "efficiency_of_an_ideal_solar_cell_0.5_μm_thick_by_direct_absorption_percent": 0.0}, "structure": {"cell": {"a": 3.917, "c": 6.551}, "sites": [["Rb", "1a", 0, 0, 0], ["Gd", "1d", 0.5, 0.5, 0.5], ["F", "4i", 0, 0.5, 0.3046]], "relaxed_in": "r²SCAN", "starting_structure": "a calculated one, made by putting other elements into a structure from the Materials Project or the Crystallography Open Database and relaxing it with the learned potential PET-OMat"}, "ground_state": {"method": "r²SCAN", "program": "dft", "energy_above_hull_meV_per_atom": 28, "magnetic_order": "ferromagnetic", "kind_of_order_is_decided_in_this_method": false}, "notes_on_the_results": {"notes": ["Every transition is moved up by 2.35 eV, which makes the least direct gap 8.48 eV, as in HSE06. The band gap in HSE06 is 8.18 eV, and without a phonon or the flip of a spin nothing is absorbed between the two.", "The transition across r²SCAN's least direct gap, at A, is forbidden or nearly so: its Kane energy 2|p|²/m is under 0.01 eV. The first transition at that point whose mean Kane energy is 1 eV or more lies 3.02 eV higher.", "Direct absorption that is under 1 per μm, but can still matter in a thick piece, begins at the least direct gap of 8.48 eV.", "The polarisations' onsets lie close together: their spread, from where one reaches 1 per μm to where all do, is 0.05 eV.", "Up to 15 eV, the mean ε₂, smoothed by 0.1 eV, has peaks of 0.43 at 9.3 eV, 1.5 at 11.1 eV, 2.4 at 12.5 eV and 2.8 at 13.9 eV.", "The remaining notes are on the crystal's structure and ground state.", "The crystal lies 28 meV per atom above another structure of this formula, one built by analogy with a form of RbNdF₄, in space group Pnma.", "The magnetic order is undecided, since the lowest states are too close to rank with confidence."]}, "run_times": {"this_property": ["HSE06 single point with band energies (6 atoms, 75 k-points, bands at 5 k-points, spin-polarised): 9 s on 16 vCPUs (AMD EPYC).", "r²SCAN single point with independent-particle optics (6 atoms, 392 k-points, 196-point k-mesh for the optics, 66 bands, k·p interpolation between the k-points, spin-polarised): 56 s on 4 vCPUs (Intel Xeon).", "r²SCAN single point with independent-particle optics (6 atoms, 392 k-points, 1 k-point for the optics, 27 empty bands, spin-polarised): 42 s on 4 vCPUs (Intel Xeon).", "Together these used 8.9 vCPU-minutes."]}}